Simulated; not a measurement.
{"formula": "SrLa2S2F4", "space_group": "I4/mmm", "property": "point defect", "of": {"defect": "interstitial H"}, "method": {"name": "r²SCAN supercell at one k-point, searched from several starting structures in PBEsol, relaxed in VASP, given its energies by single points in our DFT code, corrected for its size, and set against HSE06's band edges", "program": "VASP 6.6.1 for the supercells' structures, with our DFT code for their energies, our DFT code for the band edges and the permittivity, and pydefect 0.10.1 for the correction", "known_error": "Hydrogen's levels were 0.07 eV from measured ones on average in eight semiconductors; formation energies were 0.5 eV off for Schottky and Frenkel pairs, nearly all in halides, and a like calculation of neutral oxygen vacancies was 0.8 eV off. All those tests but the oxygen vacancies' had VASP's energies for the supercells, and not our DFT code's. The cells weren't relaxed again in our DFT code, which would usually change the energies only slightly."}, "notes": ["Charges from +1 to −1 were calculated, in a supercell of 81 atoms whose images lie 12.2 Å apart. There, at one mean-value k-point, away from Γ, VASP relaxed eleven defect structures with PBEsol, and then, with r²SCAN, the best at each charge that the defect held. A relaxation stops, often at its first step in the second functional, once it is predicted to gain under 4 meV more in the first or 8 meV in the second, and that gain is counted. One that runs out of steps may have up to 50 meV left. The size correction (after Kumagai and Oba) uses a static permittivity of 11.3 to 14.9 by axis.", "Only its likeliest places were calculated, so a lower one may have been missed. Only the nearest neighbours are listed, so longer bonds may be left out. HSE06 often makes so wide a gap too narrow, by a few tenths of an eV or, in the widest, by over 2 eV, so levels may lie further from one edge or both than is given, and one just inside the true gap may be missed. The edges' error also passes into the formation energies of charged states, and of those with a shallow or localised carrier.", "The remaining notes are on the crystal's structure and ground state.", "The gap in r²SCAN is typically 20 to 30% too narrow, by our tests."], "caution": "Some of these results are doubtful; see the notes after them.", "values": {"host_band_gap_eV": 2.75, "stable_charges": [1, -1], "transition_levels": [{"charges": "+1/-1", "above_valence_band_eV": 1.94, "below_conduction_band_eV": 0.81}], "formation_energy_with_fermi_level_at_valence_band_top_eV": {"+1": -0.14, "-1": 3.73}, "formation_energy_with_fermi_level_in_mid_gap_eV": 1.23, "growth_for_these_energies": {"favours_the_defect": "most", "chemical_potentials_from_elements_at_0_K_eV": {"H": -0.71}, "in_equilibrium_with": ["H₂ gas at 1000 K and 1 bar"]}}, "structure": {"cell": {"a": 4.062, "c": 19.747}, "sites": [["Sr", "2a", 0, 0, 0], ["La", "4e", 0, 0, 0.345], ["S", "4e", 0, 0, 0.1966], ["F", "8g", 0, 0.5, 0.0726]], "relaxed_in": "r²SCAN", "starting_structure": "a calculated one, made by putting other elements into a structure from the Materials Project or the Crystallography Open Database and relaxing it with the learned potential PET-OMat"}, "ground_state": {"method": "r²SCAN", "program": "our DFT code", "energy_above_hull_meV_per_atom": 1, "magnetic_order": "none"}, "notes_on_the_results": {"notes": ["Aligned by the mean electrostatic potential, HSE06's valence-band top lies 0.33 eV below r²SCAN's, and its conduction-band bottom 0.18 eV above r²SCAN's, whose gap is 2.24 eV with the supercell's settings. Unless it is said below, a deep level stays put while those edges move, so its depth changes by that edge's shift.", "The formation energies and levels are from single points in our DFT code with r²SCAN, at the same k-point, on the structures that VASP relaxed: the perfect cell's and the defect's at charges of +1 and −1. The elements' energies are our DFT code's too, as the chemical potentials are. The structures, the spins and the orbitals that decide which states count are VASP's. So are r²SCAN's own gap and band edges above.", "The level (+1/−1) takes more than one electron at once (negative U), and there the charge 0 lies 0.77 eV higher by a hydrogen-like estimate.", "At a charge of +1, it has 2 S at 1.51 to 1.78 Å. At a charge of −1, it has 8 F at 2.55 to 2.78 Å, 1 La at 2.58 Å and 4 Sr at 2.80 Å.", "Much of the conduction-band bottom lies on La, whose 4f levels r²SCAN misplaces, so the defect's levels are less sure than usual.", "H₂ is taken as no richer than at 1000 K and 1 bar, and all else is at 0 K. Steam and hydrogen's other gaseous compounds are counted only as solids at 0 K, so in a crystal that hydrogen reduces easily the true formation energy is higher. With the Fermi level less than 0.14 eV above the valence-band top its energy is below zero, so it would form until it had pushed the Fermi level back."]}, "run_times": {"this_property": ["Our DFT code, r²SCAN single point (9 atoms, 64 k-points): 6 s on 4 vCPUs (Intel Xeon).", "Our DFT code, HSE06 single point with band energies (9 atoms, 64 k-points, bands at 1 k-point): 9.2 min on 16 vCPUs (Intel Xeon).", "Our DFT code, r²SCAN single point with band energies (9 atoms, 147 k-points, bands at 4 k-points): 8 s on 4 vCPUs (Intel Xeon).", "Our DFT code, r²SCAN DFPT Γ-point phonons, permittivity and Born charges with their ground state (9 atoms, 100 k-points, further k-points of its own for the field's response): 20 s on 16 vCPUs (AMD EPYC).", "pydefect, finite-size charge corrections, 12 runs: 1 to 2 s each on 4 vCPUs, summing to 23 s.", "Our DFT code, r²SCAN single point, 3 runs (1 k-point): from 32 s (82 atoms, charged cell) to 1.9 min (81 atoms) on 4 vCPUs (Intel Xeon), summing to 3.7 min.", "Its runs, timed or not, include those on the perfect crystal, and any on an element, but not those behind its hull of competing phases."]}}